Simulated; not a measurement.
{"formula": "Zr2Fe3Al", "space_group": "P6_3/mmc", "property": "magnetocrystalline anisotropy and orbital moments", "method": {"name": "r²SCAN with spin–orbit coupling, in the projected form, by second variation, summed by tetrahedra, without the spins' canting", "program": "dft", "known_error": "On 20 ferromagnetic metals in our tests, given their measured structures and orders, it had the measured easy direction for 16 and the anisotropy constant within a factor of two for 10, but another order can reverse its sign. r²SCAN has no unique form for spins that can tilt. On 60 random magnets with small cells, in the DFT code but with smearing, older PAW data and coarser k-meshes, the spin–orbit part in its multicollinear form, which we trust less, differed from the projected form's by a median of 21%, and had the other sign for 6."}, "notes": ["In the calculated order, spins are parallel out to 4.38 Å, and opposed in half of the Fe–Fe pairs at 4.41 Å and in 1/5 at 5.05 Å. The real crystal's pattern can be another.", "The anisotropy is for 0 K, and includes the dipolar energy. We haven't tested the orbital moments against measurements.", "The remaining notes are on the crystal's structure and ground state.", "r²SCAN can give a metal moments that are too large, or that the real one lacks, and can choose the wrong order."], "caution": "The crystal's structure or ground state is in some doubt; see the notes after the results.", "structure": {"cell": {"a": 5.054, "c": 8.291}, "sites": [["Zr", "4f", "1/3", "2/3", 0.0638], ["Fe", "6h", 0.8288, 0.6576, 0.25], ["Al", "2a", 0, 0, 0]], "relaxed_in": "r²SCAN", "starting_structure": "a calculated one from the Materials Project"}, "values": {"anisotropy_constant_MJ_per_m3": 0.38, "anisotropy_energy_meV_per_magnetic_atom": 0.073, "easy_axis": "c", "direction_is_clear_of_the_k_point_error": true, "orbital_moments_μB": {"spins along c": {"Zr": -0.016, "Fe": 0.049, "Al": 0.0}, "spins along a": {"Zr": -0.016, "Fe": 0.05, "Al": -0.005}}}, "ground_state": {"method": "r²SCAN", "program": "dft", "energy_above_hull_meV_per_atom": 0, "magnetic_order": "antiferromagnetic"}, "notes_on_the_results": {"notes": ["Spin–orbit coupling is added to the collinear state by second variation. In r²SCAN the spin moments within atomic spheres are Zr ±0.65 and ±0.27; Fe ±2.34; Al ±0.08 and 0.00 μB. The magnetic atoms are taken to be those of Fe.", "The easy axis is c. Spins at right angles to it, along a, cost 0.073 meV per magnetic atom more, so K = 0.383 MJ/m³, to within about 0.007 from the k-points and how they are summed.", "In meV per magnetic atom, the energy along a less that along c is made of +0.150 from spin–orbit coupling in second variation with smearing, −0.003 from removing the smearing and −0.074 from the dipolar fields between the atoms (without a sample's shape). Half the change in each element's spin–orbit energy is Zr +0.015, Fe +0.133, Al +0.000. That splits what two elements cause together equally between them, and would add up to the first part if second order were exact.", "Orbital moments are means over a site's atoms, projected on orthogonalised (Löwdin) atomic orbitals, in second variation, and positive where parallel to the atom's spin.", "The dipolar part is summed over the spin density of the run without spin–orbit coupling. It leaves out each atom's field on itself, taking an atom to be all the points that lie nearest to it. With touching spheres as the atoms, it would be −0.073 meV per magnetic atom, in place of −0.074.", "In its projected form, r²SCAN sees the spin density only along the direction that is being tested, so a tilt of the spins away from that direction has no exchange field. Symmetry lets the spins cant when they lie along some of these directions. The projected form leaves out the energy of that canting, which can exceed the whole anisotropy, and reverse its sign.", "The finest k-mesh has 1,152 points. The directions' energies are summed on it by tetrahedra, which have no smearing but converge more slowly with the k-mesh. The density, the spin and orbital moments and the elements' shares have a Gaussian smearing of 0.1 eV. The PAW data and the cutoff, of 561 eV, are the defaults of the DFT code.", "The remaining notes are on the crystal's structure and ground state.", "Learned potentials relaxed some other structures of this formula and put them higher, and DFT didn't calculate them, so one may still be lower.", "In its magnetic order, a distortion shifts atoms by up to 0.02 Å, which is averaged out in the structure that is given."]}, "run_times": {"this_property": ["r²SCAN single point (24 atoms, 144 k-points, spin-polarised): 29 s on 8 vCPUs (Intel Xeon).", "NumPy and SciPy, dipolar sum over the spin density: 9 s on 8 vCPUs (Intel Xeon).", "r²SCAN single point with force-theorem magnetic anisotropy, continued from the converged state (24 atoms, 144 k-points, 1,152-point k-mesh for the non-self-consistent bands, spin-polarised): 5.6 min on 8 vCPUs (Intel Xeon).", "Together these used 50 vCPU-minutes."]}}